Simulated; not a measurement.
{"subject": "A step of wet etching: the Si–O bond of Si(OSiH₃)(OH)₂–OSiH₃, attacked in water by HF, with 6 further water molecules", "context": "The cluster is a free molecule that stands for one site of SiO₂, with no lattice to hold it. The etchant is met in dilute HF. Clusters and etchants are crossed systematically, so this needn't be a workable etch, and one step's rate isn't a film's etch rate.", "cluster_smiles": "O[Si:1](O)(O[SiH3])[O:2][SiH3]", "etchant_smiles": "[FH:3]", "numbered_atoms": "1 is the centre, 2 leaves it, and 3 or an atom like it attacks. Protons on N, O, S and halogens are free to move, so the names are of the starting forms.", "total_charge": 0, "method": {"search": "A learned potential (OrbMol-v2), with a correction for the solvent that we fitted to DFT, searched at random for the complexes, intermediates and saddles, with protons passing directly or by way of the other molecules. It kept only paths on which the named etchant breaks the named bond, though a water may bind the centre too, and which leave the cluster's other bonds whole. So an attack by another of the molecules, on another bond or on a capping group may be faster. Most of that search ran on a quicker network that we taught to copy the potential, which then refined the lowest. All structures are closed shells, so no path by way of radicals, or of the solid's own electrons and holes, was searched.", "structures_and_vibrations": "B3LYP-D4 in PySCF, in a C-PCM continuum of water with SMD's radii (but at least 2 Å for metals), then converged the lowest candidates, followed each saddle downhill to both its ends by relaxations in short steps, and gave the vibrations, by differences of its forces. Its basis is def2-SVP on H to F, and def2-TZVP on heavier atoms without the main groups' f functions, with diffuse functions on N, chalcogens and halogens. Every structure, vibration and energy here is from DFT or beyond. ", "energies": "Final energies are single points by PySCF, in the def2-TZVPD basis with density fitting, in SMD's continuum of water at 25 °C, with SMD18's radii for Br and I and at least 2 Å for each metal. Elements past Kr have def2's scalar-relativistic core potentials, and there is no other relativity, no spin–orbit coupling and no counterpoise correction. The second continuum is C-PCM, with 1.2 times the van der Waals radii (1.32 Å for H, and at least 2.4 Å for metals) and no surface tensions. The values in a vacuum are on the same structures. There most ions with two or more negative charges don't bind their last electrons, which only the basis holds in. CCSD(T) is a composite estimate of its basis limit in a vacuum, with ωB97M-V's solvation energy added: Hartree–Fock in quadruple zeta, MP2's correlation extrapolated from triple and quadruple zeta (both by PySCF), and Psi4's DLPNO-CCSD(T) less its local MP2 in triple zeta, with its normal cut-offs, but for a tight one on pairs and looser ones on triples. The bases are jun-cc-pV(n+d)Z for H, B to F and Al to Cl, cc-pwCVnZ for the d block, and aug-cc-pwCVnZ less its highest diffuse shell for the heavier p block, with core potentials from Cu on. The d block's outer cores and the heavier p block's d shells are correlated, and other cores are frozen. On 14 small reactions of ours, the local approximation was 0.014 eV (0.6% of their mean size) from canonical CCSD(T) on average, and at most 0.04 eV (3%), and bound every complex a little too weakly.", "charges_and_bond_orders": "Charges, Wiberg's bond orders (both in intrinsic atomic orbitals) and frontier levels are ωB97M-V's in SMD. Atoms are numbered by their lines in that point's own structure, and angles are in degrees.", "free_energies": "A free energy adds to each method's energy the zero-point and thermal terms of a rigid rotor and harmonic oscillator, with Grimme's free-rotor entropy for soft modes, at 1 mol/L. Each state is the lowest arrangement that was found for it, with no symmetry number or entropy of conformers, so values are for one bond. Changes of conformer and of hydrogen bonds, the moves of protons away from an intermediate's centre or within the reactants' and products' complexes, and a metal's uptake of water are all taken to be fast.", "barriers_and_rates": "The barrier is the largest rise in free energy along the path, from the separate reactants, their complex, or any intermediate that is reached before that rise's top. B3LYP-D4, with estimated thermal terms, judges which minima off the path are so reached. But where such a minimum seemed deep enough to raise the barrier, and its way in lay within about 30 kJ/mol of that top, ωB97M-V at 25 °C settles it for all methods. Every method's barrier is along the path that is lowest by ωB97M-V, which needn't be its own lowest. Rates are Eyring's, with no tunnelling or recrossing. The continuum is that of pure water at 25 °C at every temperature, which is a rough stand-in for a hot or concentrated bath, and its own entropy is counted in the energy. Bringing molecules together costs a gas's entropy here, so a barrier from the separate reactants probably grows too fast with temperature, by roughly 15 kJ/mol in 100 K, and these rates give no reliable activation energy."}, "known_errors": "These calculations missed their check against measurements, in every method. On 31 measured rates of molecules in water, ωB97M-V's barriers are 13 kJ/mol (17%) off on average, which is over a hundredfold in rate. It orders 49 of 53 clearly different pairs of molecules' rates rightly, but its differences are about as far off as the measured ones are large. Against 19 etch rates of Si, Ge and their compounds, each taken as one site's barrier, it's 27 kJ/mol (30%) off, and orders only 16 of 21 clear pairs rightly, so it doesn't predict selectivities. Its 22 activation energies are 30 kJ/mol (51%) too low on average. No molecule tested an oxidation, fluoride's attack on Si, or any bond of Si or Ge but Si–O, and nothing tested HfO₂, ZrO₂, a low-k film or any III–V compound but AlN. For Si–O bonds, ωB97M-V's barriers are 13 kJ/mol (19%) too high on average for four methylsiloxanes with H₃O⁺ and OH⁻, but 30 (30%) too low against six etch rates of silica. In our own tests, three new searches in place of the one, with an earlier and less thorough way of following them up, moved 102 barriers by 4 kJ/mol (6%) on average, 13 of them by over 10, and by at most 26. Converging and vibrating the structures again in a triple-zeta basis on every atom moved 21 smaller cases' barriers by 1.2 kJ/mol (1.4%) on average, and by at most 4. The forces leave out the grid's response. Adding it, on a finer grid, moved 34 structures' free energies by 0.3 kJ/mol on average (0.4% of a typical barrier), and by at most 3.", "separate_reactants": {"about": "The zero of every level is the cluster alone at 1 mol/L, and the etchant together with its waters at 1 mol/L, each in the continuum.", "cluster": {"centre": "Si2", "centre's_charge": 1.96, "centre's_neighbours": [{"atoms": "Si2–O6", "group": "O(Si), which leaves", "length_ang": 1.619, "bond_order": 0.73, "charge": -1.02, "hydrogen_bonds_accepted": 0}, {"atoms": "Si2–O1", "group": "OH", "length_ang": 1.633, "bond_order": 0.76, "charge": -0.91, "hydrogen_bonds_accepted": 0, "angle_from_the_leaving_atom": 105}, {"atoms": "Si2–O3", "group": "OH", "length_ang": 1.636, "bond_order": 0.75, "charge": -0.91, "hydrogen_bonds_accepted": 0, "angle_from_the_leaving_atom": 112}, {"atoms": "Si2–O4", "group": "O(Si)", "length_ang": 1.619, "bond_order": 0.72, "charge": -1.02, "hydrogen_bonds_accepted": 0, "angle_from_the_leaving_atom": 111}], "highest_filled_eV": -11.099, "lowest_empty_eV": 0.637, "imaginary_modes_counted_as_real_per_cm": ["16i"]}, "etchant_with_its_waters": {"molecules": "HF + 6 H₂O", "highest_filled_eV": -11.589}}, "mechanism": "associative: the centre takes a new group, and the bond breaks afterwards", "lowest_path_found": [{"point": "the reactants' complex", "molecules": "Si₃H₈O₄ + F⁻ + H₃O⁺ + 5 H₂O", "free_energy_at_25_C_kJ_per_mol": {"ωB97M-V": 23.1, "PBE0-D3(BJ)": 15.6, "r²SCAN-D4": 10.3, "LC-ωPBE-D3(BJ)": 24.7}, "energy_without_thermal_terms_by_ωB97M-V_kJ_per_mol": -57.3, "centre": "Si2", "centre's_charge": 1.94, "centre's_neighbours": [{"atoms": "Si2–O6", "group": "O(Si), which leaves", "length_ang": 1.623, "bond_order": 0.73, "charge": -1.01, "hydrogen_bonds_accepted": 0}, {"atoms": "Si2–O1", "group": "OH", "length_ang": 1.636, "bond_order": 0.74, "charge": -0.91, "hydrogen_bonds_accepted": 1, "angle_from_the_leaving_atom": 110}, {"atoms": "Si2–O3", "group": "OH", "length_ang": 1.629, "bond_order": 0.76, "charge": -0.92, "hydrogen_bonds_accepted": 1, "angle_from_the_leaving_atom": 110}, {"atoms": "Si2–O4", "group": "O(Si)", "length_ang": 1.62, "bond_order": 0.73, "charge": -1.02, "hydrogen_bonds_accepted": 0, "angle_from_the_leaving_atom": 110}], "imaginary_modes_counted_as_real_per_cm": ["2i"]}, {"point": "saddle 1", "what": "Between the two ends of its descents, Si2–F8 forms.", "unstable_mode_per_cm": "131i", "that_mode_mostly_changes": ["Si2–F8"], "free_energy_at_25_C_kJ_per_mol": {"ωB97M-V": 59.3, "PBE0-D3(BJ)": 61.7, "r²SCAN-D4": 52.1, "LC-ωPBE-D3(BJ)": 65.1, "ωB97M-V in C-PCM": 68.1}, "energy_without_thermal_terms_by_ωB97M-V_kJ_per_mol": -24.6, "centre": "Si2", "centre's_charge": 1.91, "centre's_neighbours": [{"atoms": "Si2–O6", "group": "O(Si), which leaves", "length_ang": 1.629, "bond_order": 0.72, "charge": -1.01, "hydrogen_bonds_accepted": 0}, {"atoms": "Si2–O1", "group": "OH", "length_ang": 1.654, "bond_order": 0.71, "charge": -0.87, "hydrogen_bonds_accepted": 1, "angle_from_the_leaving_atom": 115}, {"atoms": "Si2–O3", "group": "OH", "length_ang": 1.648, "bond_order": 0.73, "charge": -0.87, "hydrogen_bonds_accepted": 1, "angle_from_the_leaving_atom": 116}, {"atoms": "Si2–O4", "group": "O(Si)", "length_ang": 1.66, "bond_order": 0.66, "charge": -1.01, "hydrogen_bonds_accepted": 1, "angle_from_the_leaving_atom": 103}, {"atoms": "Si2–F8", "group": "F", "length_ang": 2.332, "bond_order": 0.17, "charge": -0.69, "hydrogen_bonds_accepted": 1, "angle_from_the_leaving_atom": 82}]}, {"point": "intermediate 1", "what": "an adduct", "molecules": "Si₃H₈O₄F⁻ + H₃O⁺ + 5 H₂O", "free_energy_at_25_C_kJ_per_mol": {"ωB97M-V": 41.0, "PBE0-D3(BJ)": 45.1, "r²SCAN-D4": 32.6, "LC-ωPBE-D3(BJ)": 48.3, "ωB97M-V in C-PCM": 50.7}, "energy_without_thermal_terms_by_ωB97M-V_kJ_per_mol": -49.0, "centre": "Si2", "centre's_charge": 1.89, "centre's_neighbours": [{"atoms": "Si2–O6", "group": "O(Si), which leaves", "length_ang": 1.778, "bond_order": 0.52, "charge": -1.02, "hydrogen_bonds_accepted": 1}, {"atoms": "Si2–O1", "group": "OH", "length_ang": 1.692, "bond_order": 0.67, "charge": -0.88, "hydrogen_bonds_accepted": 1, "angle_from_the_leaving_atom": 91}, {"atoms": "Si2–O3", "group": "OH", "length_ang": 1.676, "bond_order": 0.69, "charge": -0.89, "hydrogen_bonds_accepted": 1, "angle_from_the_leaving_atom": 93}, {"atoms": "Si2–O4", "group": "O(Si)", "length_ang": 1.673, "bond_order": 0.65, "charge": -1.01, "hydrogen_bonds_accepted": 0, "angle_from_the_leaving_atom": 90}, {"atoms": "Si2–F8", "group": "F", "length_ang": 1.725, "bond_order": 0.48, "charge": -0.65, "hydrogen_bonds_accepted": 0, "angle_from_the_leaving_atom": 178}]}, {"point": "saddle 2", "what": "Between the two ends of its descents, H24 moves from O12 to O9 and H31 moves from O9 to O6.", "unstable_mode_per_cm": "581i", "that_mode_mostly_changes": ["O6–H31", "O9–H31"], "free_energy_at_25_C_kJ_per_mol": {"ωB97M-V": 42.1, "PBE0-D3(BJ)": 45.6, "r²SCAN-D4": 33.6, "LC-ωPBE-D3(BJ)": 47.7, "ωB97M-V in C-PCM": 50.5}, "energy_without_thermal_terms_by_ωB97M-V_kJ_per_mol": -38.9, "centre": "Si2", "centre's_charge": 1.91, "centre's_neighbours": [{"atoms": "Si2–O6", "group": "O(Si), which leaves", "length_ang": 1.867, "bond_order": 0.43, "charge": -0.92, "hydrogen_bonds_accepted": 1}, {"atoms": "Si2–O1", "group": "OH", "length_ang": 1.676, "bond_order": 0.69, "charge": -0.88, "hydrogen_bonds_accepted": 1, "angle_from_the_leaving_atom": 90}, {"atoms": "Si2–O3", "group": "OH", "length_ang": 1.662, "bond_order": 0.71, "charge": -0.89, "hydrogen_bonds_accepted": 1, "angle_from_the_leaving_atom": 91}, {"atoms": "Si2–O4", "group": "O(Si)", "length_ang": 1.662, "bond_order": 0.66, "charge": -1.01, "hydrogen_bonds_accepted": 0, "angle_from_the_leaving_atom": 86}, {"atoms": "Si2–F8", "group": "F", "length_ang": 1.698, "bond_order": 0.5, "charge": -0.64, "hydrogen_bonds_accepted": 0, "angle_from_the_leaving_atom": 179}], "other_changing_bonds": [{"atoms": "O6–H31", "length_ang": 1.228, "bond_order": 0.39}, {"atoms": "O9–H24", "length_ang": 1.036, "bond_order": 0.64}, {"atoms": "O9–H31", "length_ang": 1.188, "bond_order": 0.44}, {"atoms": "O12–H24", "length_ang": 1.514, "bond_order": 0.2}]}, {"point": "intermediate 2", "what": "an adduct", "molecules": "Si₃H₉O₄F + 6 H₂O", "free_energy_at_25_C_kJ_per_mol": {"ωB97M-V": 38.4, "PBE0-D3(BJ)": 45.1, "r²SCAN-D4": 37.0, "LC-ωPBE-D3(BJ)": 46.1, "ωB97M-V in C-PCM": 42.2}, "energy_without_thermal_terms_by_ωB97M-V_kJ_per_mol": -44.1, "centre": "Si2", "centre's_charge": 1.92, "centre's_neighbours": [{"atoms": "Si2–O6", "group": "OH(Si), which leaves", "length_ang": 1.967, "bond_order": 0.35, "charge": -0.86, "hydrogen_bonds_accepted": 0}, {"atoms": "Si2–O1", "group": "OH", "length_ang": 1.648, "bond_order": 0.74, "charge": -0.9, "hydrogen_bonds_accepted": 1, "angle_from_the_leaving_atom": 89}, {"atoms": "Si2–O3", "group": "OH", "length_ang": 1.668, "bond_order": 0.7, "charge": -0.87, "hydrogen_bonds_accepted": 1, "angle_from_the_leaving_atom": 87}, {"atoms": "Si2–O4", "group": "O(Si)", "length_ang": 1.65, "bond_order": 0.67, "charge": -1.01, "hydrogen_bonds_accepted": 0, "angle_from_the_leaving_atom": 84}, {"atoms": "Si2–F8", "group": "F", "length_ang": 1.678, "bond_order": 0.53, "charge": -0.63, "hydrogen_bonds_accepted": 0, "angle_from_the_leaving_atom": 178}]}, {"point": "saddle 3", "what": "Between the two ends of its descents, Si2–O6 breaks.", "unstable_mode_per_cm": "123i", "that_mode_mostly_changes": ["Si2–O6"], "free_energy_at_25_C_kJ_per_mol": {"ωB97M-V": 38.0, "PBE0-D3(BJ)": 46.1, "r²SCAN-D4": 39.1, "LC-ωPBE-D3(BJ)": 48.3, "ωB97M-V in C-PCM": 39.9}, "energy_without_thermal_terms_by_ωB97M-V_kJ_per_mol": -42.0, "note": "By ωB97M-V, with the thermal terms, it lies under a neighbouring minimum, and so is no barrier from that side.", "centre": "Si2", "centre's_charge": 1.94, "centre's_neighbours": [{"atoms": "Si2–O6", "group": "OH(Si), which leaves", "length_ang": 2.221, "bond_order": 0.22, "charge": -0.88, "hydrogen_bonds_accepted": 0}, {"atoms": "Si2–O1", "group": "OH", "length_ang": 1.631, "bond_order": 0.77, "charge": -0.9, "hydrogen_bonds_accepted": 1, "angle_from_the_leaving_atom": 86}, {"atoms": "Si2–O3", "group": "OH", "length_ang": 1.653, "bond_order": 0.72, "charge": -0.87, "hydrogen_bonds_accepted": 1, "angle_from_the_leaving_atom": 83}, {"atoms": "Si2–O4", "group": "O(Si)", "length_ang": 1.632, "bond_order": 0.7, "charge": -1.01, "hydrogen_bonds_accepted": 0, "angle_from_the_leaving_atom": 81}, {"atoms": "Si2–F8", "group": "F", "length_ang": 1.649, "bond_order": 0.56, "charge": -0.61, "hydrogen_bonds_accepted": 0, "angle_from_the_leaving_atom": 177}]}, {"point": "the products' complex", "molecules": "Si₂H₅O₃F + SiH₄O + 6 H₂O", "free_energy_at_25_C_kJ_per_mol": {"ωB97M-V": 16.9, "PBE0-D3(BJ)": 14.9, "r²SCAN-D4": 13.2, "LC-ωPBE-D3(BJ)": 23.1, "ωB97M-V in C-PCM": 21.0}, "energy_without_thermal_terms_by_ωB97M-V_kJ_per_mol": -61.0, "centre": "Si2", "centre's_charge": 1.99, "centre's_neighbours": [{"atoms": "Si2–O6", "group": "OH(Si), which leaves", "length_ang": 3.625, "bond_order": 0, "charge": -0.89, "hydrogen_bonds_accepted": 1}, {"atoms": "Si2–O1", "group": "OH", "length_ang": 1.618, "bond_order": 0.78, "charge": -0.92, "hydrogen_bonds_accepted": 1}, {"atoms": "Si2–O3", "group": "OH", "length_ang": 1.622, "bond_order": 0.77, "charge": -0.91, "hydrogen_bonds_accepted": 1}, {"atoms": "Si2–O4", "group": "O(Si)", "length_ang": 1.613, "bond_order": 0.74, "charge": -1.02, "hydrogen_bonds_accepted": 0}, {"atoms": "Si2–F8", "group": "F", "length_ang": 1.608, "bond_order": 0.62, "charge": -0.58, "hydrogen_bonds_accepted": 0}]}], "barrier": {"at_25_C_kJ_per_mol": {"ωB97M-V": 59.3, "PBE0-D3(BJ)": 61.7, "r²SCAN-D4": 52.1, "LC-ωPBE-D3(BJ)": 65.1, "ωB97M-V in C-PCM": 68.1}, "range_over_the_methods_kJ_per_mol": 16.0, "that_range_as_percent_of_ωB97M-V's_barrier": 27, "by_ωB97M-V_it_runs": "from the separate reactants to saddle 1", "its_parts_by_ωB97M-V_kJ_per_mol": {"energy_in_a_vacuum": -32.1, "the_continuum": 7.6, "zero_point_energy": 19.3, "thermal_enthalpy": -6.0, "minus_T_times_entropy": 70.5}, "the_same_rise_by_the_structures'_B3LYP-D4_kJ_per_mol": 62.0}, "rates": [{"celsius": 25, "barrier_by_ωB97M-V_kJ_per_mol": 59.3, "log10_of_the_rate_per_second_with_1_mol_per_L_of_etchant": {"ωB97M-V": 2.4, "PBE0-D3(BJ)": 2.0, "r²SCAN-D4": 3.7, "LC-ωPBE-D3(BJ)": 1.4, "ωB97M-V in C-PCM": 0.9}, "log10_of_the_dilute_rate_constant_from_the_separate_reactants_by_ωB97M-V_L_per_mol_s": 2.4}, {"celsius": 80, "barrier_by_ωB97M-V_kJ_per_mol": 72.1, "log10_of_the_rate_per_second_with_1_mol_per_L_of_etchant": {"ωB97M-V": 2.2, "PBE0-D3(BJ)": 1.9, "r²SCAN-D4": 3.3, "LC-ωPBE-D3(BJ)": 1.3, "ωB97M-V in C-PCM": 0.9}}], "net_reaction": {"about": "That bond's reaction with the neutral reagent, between separate molecules in the continuum with no explicit water, each at 1 mol/L but for water, which is pure. Against eight measured equilibria, ωB97M-V's net reactions are 28 kJ/mol (109%) too favourable for the four in which HF replaces a borate's OH, and 6 (47%) off on average for the rest. Against the NBS tables (Wagman et al., J. Phys. Chem. Ref. Data 11, Suppl. 2, 1982), ωB97M-V in SMD hydrates a lone HF 14 kJ/mol (43%) too weakly, and a water 4 kJ/mol (16%) too strongly, which by itself makes the side with HF too high.", "smiles": "F + O[Si](O)(O[SiH3])O[SiH3] >> O[SiH3] + O[Si](O)(F)O[SiH3]", "free_energy_at_25_C_kJ_per_mol": {"ωB97M-V": -26.8, "PBE0-D3(BJ)": -24.6, "r²SCAN-D4": -29.7, "LC-ωPBE-D3(BJ)": -23.0, "CCSD(T)": -25.6, "ωB97M-V in C-PCM": -24.1}, "energy_without_thermal_terms_by_ωB97M-V_kJ_per_mol": -21.8}, "other_saddles_or_held_points": {"about": "These are the structures' own B3LYP-D4 energies, with no thermal terms, above the reactants' complex. None is on the paths above.", "list": [{"between": ["intermediate 1", "an adduct"], "is_a_saddle": true, "energy_kJ_per_mol": 47.4, "changing_bonds_ang": ["O–H 1.16", "O–H 1.27"]}, {"between": ["intermediate 1", "an adduct"], "is_a_saddle": true, "energy_kJ_per_mol": 49.2, "changing_bonds_ang": ["O–H 1.15", "O–H 1.28"]}, {"between": ["the reactants' complex", "an adduct"], "is_a_saddle": true, "energy_kJ_per_mol": 73.3, "changing_bonds_ang": ["Si–F 2.10", "F–H 1.33", "O–H 1.07", "O–H 1.05", "O–H 1.48"]}]}, "starts_in_the_search": 9798, "series": ["Si–OSiH₃, with OH or OSiH₃ on the centre, in which what changes is the number of OSiH₃ groups on the centre", "Si(OSiH₃)–OSiH₃, with OH or F on the centre, in which what changes is the number of F groups on the centre", "Si(OSiH₃)(OH)₂–OSiH₃ with each etchant"], "structures_ang": {"the separate cluster": ["O -2.441 0.734 0.450", "Si -0.810 0.674 0.385", "O -0.113 2.071 0.872", "O -0.294 0.429 -1.129", "Si 0.935 0.482 -2.228", "O -0.396 -0.566 1.340", "Si 0.429 -1.984 1.510", "H -2.897 1.464 0.005", "H -0.295 2.407 1.763", "H 0.892 1.777 -2.947", "H 2.237 0.339 -1.533", "H 0.745 -0.633 -3.183", "H 1.373 -1.848 2.644", "H 1.174 -2.278 0.263", "H -0.540 -3.069 1.789"], "the reactants' complex": ["O 0.544 -0.251 1.084", "Si -0.803 0.677 1.127", "O -1.738 0.514 -0.197", "O -1.685 0.163 2.385", "Si -2.401 -1.107 3.153", "O -0.395 2.236 1.323", "Si 0.739 3.354 1.748", "F -0.793 1.148 -2.494", "O 1.820 -1.892 -1.874", "O 0.327 -2.870 0.294", "O -0.395 -1.203 -2.982", "O 1.447 2.420 -2.042", "O -1.945 -2.162 -1.132", "O 2.496 0.452 -0.568", "H 1.308 0.030 0.505", "H -1.387 0.822 -1.085", "H -3.049 -0.589 4.378", "H -3.415 -1.724 2.264", "H -1.378 -2.118 3.512", "H 1.985 2.678 2.181", "H 1.019 4.212 0.573", "H 0.202 4.179 2.855", "H -0.534 -0.172 -2.822", "H 0.565 2.000 -2.227", "H 1.434 -2.399 -1.125", "H 0.488 -3.540 0.976", "H 0.418 -1.994 0.739", "H 0.530 -1.451 -2.603", "H -1.053 -1.649 -2.340", "H 1.249 3.239 -1.564", "H 3.364 0.684 -0.206", "H -2.077 -1.282 -0.719", "H -1.245 -2.577 -0.575", "H 2.183 1.244 -1.091", "H 2.174 -1.074 -1.453"], "saddle 1": ["O -0.438 0.477 1.558", "Si 0.786 -0.481 0.994", "O 0.672 -1.060 -0.546", "O 1.977 0.657 0.791", "Si 3.497 0.853 1.410", "O 1.445 -1.494 2.087", "Si 1.056 -2.899 2.866", "F -0.988 -1.982 1.184", "O 1.168 2.696 -1.072", "O -2.967 -1.514 -0.337", "O 1.008 0.521 -2.806", "O -1.466 2.380 -0.084", "O -2.841 0.720 -1.529", "O -1.514 0.493 -3.693", "H -1.217 -0.071 1.758", "H -0.019 -1.737 -0.624", "H 3.445 1.013 2.883", "H 4.353 -0.309 1.071", "H 4.054 2.079 0.795", "H 0.840 -4.016 1.920", "H 2.244 -3.219 3.697", "H -0.105 -2.730 3.767", "H 0.225 2.770 -0.814", "H 1.530 2.082 -0.402", "H -1.962 3.075 0.375", "H -2.203 -1.713 0.293", "H -3.777 -1.581 0.192", "H 1.092 1.384 -2.335", "H 0.947 -0.119 -2.063", "H -2.873 -0.187 -1.021", "H -1.101 1.786 0.620", "H -0.550 0.485 -3.419", "H -2.337 1.395 -0.959", "H -2.314 0.596 -2.410", "H -1.665 -0.351 -4.146"], "intermediate 1": ["O 2.048 -0.526 -0.151", "Si 0.598 -1.323 0.206", "O -0.674 -0.476 0.894", "O 0.455 -2.975 -0.021", "Si 0.682 -4.303 0.917", "O 0.002 -1.036 -1.445", "Si -0.719 -2.105 -2.462", "F 1.220 -1.572 1.795", "O 0.242 1.454 -2.407", "O -1.440 3.121 0.919", "O 2.173 1.879 1.176", "O 0.723 3.094 -0.523", "O -0.162 1.477 2.642", "O -2.531 0.998 -0.537", "H 2.106 -0.254 -1.078", "H -1.316 -0.060 0.273", "H -0.164 -4.267 2.136", "H 2.103 -4.457 1.318", "H 0.291 -5.480 0.103", "H 0.213 -3.148 -2.960", "H -1.898 -2.767 -1.849", "H -1.191 -1.325 -3.636", "H -0.148 3.200 -0.012", "H 0.544 2.425 -1.293", "H 0.970 1.420 -3.047", "H -1.825 3.949 1.247", "H -1.081 2.636 1.707", "H 2.238 0.982 0.761", "H 1.491 1.770 1.879", "H 1.370 2.626 0.147", "H 0.148 0.524 -2.058", "H -0.373 0.665 2.102", "H -0.356 1.255 3.564", "H -2.305 1.820 -0.048", "H -3.432 0.779 -0.258"], "saddle 2": ["O 2.078 -0.391 -0.151", "Si 0.709 -1.238 0.318", "O -0.572 -0.432 1.004", "O 0.583 -2.869 0.027", "Si 0.901 -4.269 0.829", "O -0.011 -0.996 -1.388", "Si -0.702 -2.220 -2.292", "F 1.399 -1.478 1.851", "O -0.097 1.219 -2.346", "O -1.733 3.079 1.035", "O 2.199 2.089 1.171", "O 0.431 3.086 -0.692", "O -0.126 1.618 2.691", "O -2.557 0.843 -0.374", "H 2.099 -0.127 -1.082", "H -1.267 -0.062 0.407", "H 0.131 -4.348 2.095", "H 2.348 -4.397 1.127", "H 0.487 -5.380 -0.061", "H -1.787 -2.901 -1.553", "H -1.287 -1.530 -3.470", "H 0.300 -3.197 -2.770", "H -0.372 3.206 -0.132", "H 0.135 1.964 -1.664", "H 0.549 1.279 -3.069", "H -2.234 3.823 1.400", "H -1.246 2.666 1.790", "H 2.276 1.199 0.761", "H 1.503 1.974 1.854", "H 1.125 2.779 -0.054", "H -0.045 0.136 -1.862", "H -0.300 0.779 2.189", "H -0.245 1.406 3.628", "H -2.383 1.702 0.077", "H -2.290 0.990 -1.294"], "intermediate 2": ["O 1.556 -0.368 0.568", "Si 0.210 -1.293 0.783", "O -1.217 -0.609 1.311", "O 0.199 -2.845 0.220", "Si 0.521 -4.360 0.782", "O -0.359 -0.848 -1.047", "Si -0.516 -1.966 -2.295", "F 0.636 -1.697 2.355", "O -0.906 1.544 -1.515", "O 2.499 0.672 -1.758", "O 1.466 2.203 1.700", "O 1.324 2.995 -0.878", "O -1.203 1.866 2.488", "O -2.695 2.570 0.269", "H 1.801 -0.065 -0.342", "H -1.843 -0.351 0.618", "H -0.407 -4.718 1.882", "H 1.919 -4.453 1.266", "H 0.326 -5.291 -0.353", "H -1.580 -2.946 -1.998", "H -0.906 -1.156 -3.474", "H 0.773 -2.634 -2.562", "H 1.464 3.940 -1.039", "H -1.605 1.873 -0.893", "H -0.122 2.120 -1.340", "H 2.160 1.582 -1.592", "H 2.090 0.401 -2.593", "H 1.591 1.272 1.410", "H 0.554 2.204 2.067", "H 1.389 2.853 0.105", "H -0.577 0.169 -1.248", "H -1.208 0.910 2.247", "H -1.521 1.916 3.402", "H -2.257 2.382 1.133", "H -3.554 2.124 0.319"], "saddle 3": ["O 1.565 -0.363 0.637", "Si 0.285 -1.321 0.959", "O -1.171 -0.653 1.369", "O 0.271 -2.824 0.323", "Si 0.567 -4.399 0.713", "O -0.389 -0.828 -1.098", "Si -0.583 -1.973 -2.293", "F 0.708 -1.682 2.512", "O -0.923 1.636 -1.584", "O 2.480 0.630 -1.685", "O 1.430 2.252 1.709", "O 1.368 3.008 -0.889", "O -1.248 1.884 2.462", "O -2.725 2.620 0.246", "H 1.791 -0.086 -0.290", "H -1.755 -0.448 0.624", "H -0.346 -4.837 1.796", "H 1.973 -4.561 1.154", "H 0.325 -5.203 -0.505", "H -1.615 -2.962 -1.909", "H -1.028 -1.252 -3.511", "H 0.698 -2.657 -2.573", "H 1.597 3.933 -1.060", "H -1.612 1.960 -0.953", "H -0.130 2.190 -1.393", "H 2.159 1.550 -1.539", "H 2.074 0.352 -2.520", "H 1.580 1.318 1.444", "H 0.509 2.243 2.054", "H 1.402 2.878 0.096", "H -0.588 0.156 -1.304", "H -1.240 0.921 2.253", "H -1.569 1.957 3.374", "H -2.286 2.408 1.104", "H -3.574 2.152 0.275"], "the products' complex": ["O 1.830 -0.351 1.394", "Si 0.398 -1.040 1.700", "O -0.849 -0.004 1.684", "O 0.075 -2.299 0.745", "Si 0.585 -3.633 -0.085", "O -2.419 -0.192 -0.417", "Si -2.890 -1.675 -0.998", "F 0.536 -1.566 3.214", "O -1.268 1.521 -2.066", "O 2.157 0.792 -0.903", "O 2.429 1.957 2.895", "O 0.576 -0.407 -2.830", "O 0.472 2.971 -0.594", "O -0.112 2.709 2.021", "H 1.974 0.079 0.481", "H -1.488 -0.057 0.914", "H 0.984 -3.229 -1.452", "H -0.542 -4.589 -0.147", "H 1.738 -4.244 0.618", "H -3.184 -2.513 0.184", "H -4.103 -1.540 -1.841", "H -1.812 -2.292 -1.811", "H -0.160 0.226 -2.666", "H -1.816 2.065 -2.653", "H -0.686 2.147 -1.560", "H 1.645 1.631 -0.819", "H 1.667 0.282 -1.593", "H 2.518 1.748 3.837", "H 2.327 1.087 2.450", "H 0.221 -1.275 -2.584", "H -2.045 0.481 -1.058", "H 0.705 3.885 -0.818", "H 0.248 2.966 0.378", "H 0.775 2.557 2.421", "H -0.488 1.805 1.958"]}, "run_times": ["search by a learned potential (OrbMol-v2) plus a model of solvation (35 atoms): 795 s on 32 vCPUs (AMD EPYC).", "convergence of saddles, with the descents to their ends, by B3LYP-D4 in C-PCM water, in PySCF, 6 runs (35 atoms): 888 to 1,265 s each on 16 vCPUs (AMD EPYC, Intel Xeon).", "relaxation of the lowest candidates by B3LYP-D4 in C-PCM water, in PySCF, 6 runs (35 atoms): 74 to 972 s each on 16 vCPUs (AMD EPYC, Intel Xeon).", "vibrations by B3LYP-D4 in C-PCM water, in PySCF, 7 runs (35 atoms): 1,099 to 1,681 s each on 32 vCPUs (AMD EPYC).", "def2-TZVPD single points in PySCF, in four functionals in SMD water, and in ωB97M-V also in C-PCM and a vacuum, 9 runs (35 atoms): 726 to 1,066 s each on 8 vCPUs (AMD EPYC).", "search by a learned potential (OrbMol-v2) plus a model of solvation, 3 runs (11 to 20 atoms): 97 to 680 s each on 16 vCPUs (AMD EPYC, Intel Xeon).", "relaxation of the lowest candidates by B3LYP-D4 in C-PCM water, in PySCF, 5 runs (2 to 20 atoms): 12 to 315 s each on 4 vCPUs (AMD EPYC, Intel Xeon).", "vibrations by B3LYP-D4 in C-PCM water, in PySCF, 2 runs (15 to 20 atoms): 145 to 299 s each on 16 vCPUs (AMD EPYC, Intel Xeon).", "search by a learned potential (OrbMol-v2) plus a model of solvation, 2 runs (2 to 6 atoms): 11 to 18 s each on 4 vCPUs (AMD EPYC).", "vibrations by B3LYP-D4 in C-PCM water, in PySCF, 3 runs (2 to 11 atoms): 7 to 245 s each on 4 vCPUs (AMD EPYC).", "def2-TZVPD single points in PySCF, in four functionals in SMD water, and in ωB97M-V also in C-PCM and a vacuum, 5 runs (2 to 20 atoms): 11 to 288 s each on 4 vCPUs (AMD EPYC)."]}